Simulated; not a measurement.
{"formula": "ZrCrZn11", "space_group": "C2/m", "property": "plasma frequency and Fermi velocity", "method": {"name": "r²SCAN", "program": "The DFT code and BoltzTraP2 26.3.1", "known_error": "In our tests on 28 metals, its plasma frequencies missed the measured ones by 13% in the median and were mostly too high, most of all in the magnets Fe and FeSn, at 1.7 and 2.6 times the measured."}, "notes": ["BoltzTraP2 interpolated the bands from 6690 irreducible k-points. The sums over the Fermi surface are at 300 K, without spin–orbit coupling, averaged over magnetic domains. The plasma frequency is Drude's, unscreened. All electrons are taken to have one mean free path λ, which isn't calculated. Correlations that make electrons heavier are left out.", "These are the figures of the magnetic order that is given, and can change much with that order.", "The remaining notes are on the crystal's structure and ground state.", "r²SCAN puts the magnetic metals Cr, Fe and Co too low in energy beside many of their compounds, so one that has been made can seem unstable, most of all where that element is among its competing phases.", "r²SCAN can give a metal moments that are too large, or that the real one lacks, and can choose the wrong order."], "structure": {"cell": {"a": 5.147, "b": 12.188, "c": 6.623, "beta": 112.05}, "sites": [["Zr", "2a", 0, 0, 0], ["Cr", "2c", 0, 0, 0.5], ["Zn", "2d", 0, 0.5, 0.5], ["Zn", "4e", 0.25, 0.25, 0], ["Zn", "8j", 0.1052, 0.3933, 0.2119], ["Zn", "8j", 0.1669, 0.1751, 0.3493]], "relaxed_in": "r²SCAN", "starting_structure": "a calculated one from the Alexandria database"}, "values": {"plasma_frequency_eV": 3.16, "rms_fermi_velocity_1e5_m_per_s": 4.73, "resistivity_times_mean_free_path_1e-16_ohm_m2": 25.8, "lowest_plasma_frequency_eV": 2.71, "highest_plasma_frequency_eV": 3.62, "resistivity_times_mean_free_path_along_best_axis_1e-16_ohm_m2": 20.5, "resistivity_times_mean_free_path_along_worst_axis_1e-16_ohm_m2": 33.7}, "ground_state": {"method": "r²SCAN", "program": "dft", "energy_above_hull_meV_per_atom": 57, "magnetic_order": "antiferromagnetic"}, "notes_on_the_results": {"notes": ["The plasma frequency is 3.62 eV at 15° from a, 3.09 at 15° from the normal to the ab plane and 2.71 along b, with a root mean square of 3.16. On their own k-mesh, these sums have 0.25 states per eV and atom at the Fermi level.", "The resistivity times λ is 20.5 × 10⁻¹⁶ Ω m² at 19° from a, 26.5 at 19° from the normal to the ab plane and 33.7 along b, with a harmonic mean of 25.8."]}, "run_times": {"this_property": ["r²SCAN single point with band energies, 22 runs (26 atoms, 280 k-points, spin-polarised): from 1.9 min (bands at 123 k-points) to 9.6 min (bands at 669 k-points) on 16 vCPUs, summing to 88 min.", "BoltzTraP2, band interpolation and Boltzmann transport, 4 runs (26 atoms, 14 bands): from 5 s (123 irreducible k-points) to 26 s (2,466 irreducible k-points) on 4 vCPUs (Intel Xeon), summing to 47 s.", "BoltzTraP2, band interpolation and Boltzmann transport (26 atoms, 14 bands, 6,690 irreducible k-points): 1.7 min on 32 vCPUs (Intel Xeon).", "Together these used 25 vCPU-hours."]}}